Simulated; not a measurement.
{"formula": "Ba5Sb2P", "space_group": "Pnma", "property": "Mössbauer parameters", "of": {"nucleus": "121Sb"}, "method": {"name": "r²SCAN+rVV10", "program": "dft", "known_error": "In our tests its isomer shifts missed 16 measured ones by 0.5 mm/s on average, and its quadrupole couplings missed 83 measured ones of various elements, three of them Sb's, by 10% in the median."}, "notes": ["The parameters are for atoms at rest. Velocities are for the γ ray of 37.13 keV. The coupling is eQVzz, for the ground level's tabulated quadrupole moment Q of −543 mb (Stone, IAEA, INDC(NDS)-0833, 2021).", "The hyperfine field rests on the calculated magnetic order, leaves out its orbital and dipolar parts, and isn't given as a value. At Sb in Pd₂MnSb it was 15% too large (Phys. Rev. C 13, OSTI 7362589).", "The isomer shift is against InSb, from the density at the nucleus by a straight line that is fitted to the measured shifts of 16 sites. In our tests that line put InSb itself at +0.47 mm/s, and not at zero. How well it ranks similar crystals hasn't been tested.", "Spin–orbit coupling is left out, which can move the gradients at and beside Sb. In our tests it moved some heavy elements' by next to nothing, and Bi's in Bi₂Se₃ by over half.", "The gradients are those of the magnetic state, whose order, uneven filling of the orbitals or slight distortion can give a site a gradient or an asymmetry that the structure's symmetry forbids.", "The remaining notes are on the crystal's structure and ground state.", "r²SCAN+rVV10 can choose the wrong magnetic order, or give one to a crystal that really has none."], "caution": "The crystal's structure or ground state is in some doubt; see the notes after the results.", "structure": {"cell": {"a": 13.687, "b": 10.305, "c": 9.032}, "sites": [["Ba", "4c", 0.0007, 0.25, 0.0484], ["Ba", "4c", 0.1992, 0.25, 0.6421], ["Ba", "4c", 0.2883, 0.25, 0.1661], ["Ba", "8d", 0.0748, 0.5316, 0.3146], ["Sb", "8d", 0.1721, 0.0078, 0.9332], ["P", "4c", 0.0106, 0.25, 0.4304]], "relaxed_in": "r²SCAN+rVV10", "starting_structure": "a guess, made by putting other elements into another crystal's structure, and relaxing or resizing it with learned potentials"}, "values": {"sites": {"Sb": {"isomer_shift_mm_per_s": 1.21, "quadrupole_coupling_mm_per_s": -2.04, "Vzz_1e21_V_per_m2": 4.66, "asymmetry": 0.32, "Vzz_axis": "at 82° to its shortest bond (to Ba)", "contact_hyperfine_field_T": null}}}, "ground_state": {"method": "r²SCAN+rVV10", "program": "dft", "energy_above_hull_meV_per_atom": 0, "magnetic_order": "ferromagnetic", "kind_of_order_is_decided_in_this_method": false}, "notes_on_the_results": {"notes": ["At Sb the calculation gives a contact hyperfine field of +1.2 T, counted as positive along the crystal's net spin moment.", "By Löwdin's projections, Sb's valence shell holds 1.53 s and 3.99 p electrons, of which the p orbital along the axis of Vzz holds 1.32 electrons, and the two across it 1.33 each on average. These counts move charge from anions to cations, so they compare only between sites with like neighbours, and to about 0.03 electron. In our tests an imbalance of under 0.2 electron followed the gradient poorly. In a few test crystals an s electron was worth about −19 mm/s of shift, and a p electron +1.", "The remaining notes are on the crystal's structure and ground state.", "Learned potentials relaxed some other structures of this formula and put them higher, and DFT didn't calculate them, so one may still be lower.", "The magnetic order is undecided, since a rougher run with opposed spins, which are slight within the atomic spheres, ended near or below parallel spins and wasn't followed up.", "The ground state's band edges weren't searched for again with spin–orbit coupling, so its gap with that may be too wide.", "In r²SCAN+rVV10, a gap as narrow as this crystal's is often half the real one, or less."]}, "run_times": {"this_property": ["r²SCAN+rVV10 single point with electric field gradients (32 atoms, 36 k-points, spin-polarised): 1.8 min on 16 vCPUs (Intel Xeon).", "r²SCAN+rVV10 single point (32 atoms, 36 k-points, spin-polarised): 2.2 min on 16 vCPUs (Intel Xeon).", "Together these used 65 vCPU-minutes."]}}